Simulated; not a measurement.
{"material": "amorphous Al₂O₃ on monolayer MoSe₂", "family": "amorphous insulators on monolayer channels", "design": {"channel": "MoSe2", "host": "Al", "guest": null, "share": 0.5, "nitrogen": 0}, "what": "one periodic stack of amorphous Al₂O₃ and monolayer MoSe₂, with two interfaces", "formula": "Al58Mo12H8O91Se24", "method": "A stack is periodic, with one perfect trigonal prismatic sheet of 12 formula units between the two faces of a film of the insulator. The film was melted and quenched alone by the learned potential PET-MAD, with every mass set to 25 u, and four hydrogens on each face, which extra anions balance (two H₂O in an oxide). Restraints kept it within 21 Å, the anions apart, and each hydrogen on an anion near its face. That potential, with D3's dispersion, laid the sheet on the film and set the stack's height. Then r²SCAN+rVV10 relaxed its atoms for up to about eight steps at Γ, and r²SCAN at one other k-point lined up the sheet and the film's middle by the potentials at their atoms. The insulator's edges are medians over 6 cells of the glass alone, which PET-MAD quenched and r²SCAN relaxed. They are from PBE0 with 1/ε∞ of exact exchange, in one snapshot of PET-MAD's zero-point and 300 K vibrations. The sheet is cut from the 2H crystal, as r²SCAN+rVV10 relaxes that. Its edges are the free sheet's in HSE06, each moved as spin–orbit coupling moves r²SCAN's. The code is our DFT code, but for the crystal, the spin–orbit shifts and the glass's ε∞, which are VASP's.", "check_against_measurements": {"summary": "This method failed its check, against 20 barriers for holes by photoemission on MoS₂ and WS₂ of one or more layers. A change of insulator was 1.31 eV off (root mean square), where 0.5 was allowed and predicting no change gives 1.28. The values were 1.0 eV off, and the worst, one each of TiO₂ and ZnO, 2.5 eV. Three changes of channel on silica were 0.95 eV off, against 0.57. Six conduction edges by internal photoemission were from 0.4 eV too low to 1.4 eV too high. These figures are from before hydrogen was tethered to the anions in the melt. The channel's gap, which the barrier for electrons subtracts, is unchecked, as are the density, the permittivity and the bonds.", "properties": {}}, "caveats": ["The barriers rest on the dipoles of the film's faces, which the potential and the assumed amount of hydrogen set, and the standard errors leave that out. The potential feels no long-range field, and nothing keeps a film unpolarised. So a stack's barriers are for the film's middle, between faces whose own can differ by 2 eV. An insulator that is grown on a sheet may meet it quite differently, and its screening of the sheet's gap isn't included.", "A stack has a gap if r²SCAN gives it over 0.3 eV at its one k-point. The others are averaged in, and the mean is unsound if they are the majority.", "By our own rule, a cell is partly crystallised if its cations' strongest Bragg peak is over half a perfect crystal's. Glassy ones have 0.15 to 0.4 of it, and some lie between.", "The hybrid's gaps of these glasses can miss those of real films by about 2 eV either way. Silica's is 9.9 eV against a measured 8.9 (Afanas'ev and Stesmans, 2000).", "The quick quench leaves defects in some films, such as molecules of water, or silicon with under four anions."], "this_stack": {"electron_barrier_ev": 2.275, "hole_barrier_ev": 3.176, "r2scan_gap_at_one_k_point_ev": 1.998}, "mean_of_all_stacks": {"electron_barrier_ev": 1.674, "hole_barrier_ev": 3.777, "percent_with_a_gap": 100.0}, "partly_crystallised": false, "strongest_bragg_peak_of_the_cations": 0.197, "closest_pair_across_without_hydrogen": {"atoms": "Se–O", "angstrom": 3.01}, "hydrogens_on_no_anion": 0, "quench_ps": 14.7, "structure_from_learned_potential": {"lattice_angstrom": [[11.46, 0.0, 0.0], [-5.73, 9.924, 0.0], [0.0, 0.0, 25.143]], "sites_fractional": [["Mo", 0.1599, 0.6676, 0.0745], ["Se", 0.8261, 0.3344, 0.0088], ["Se", 0.8268, 0.3342, 0.1407], ["Mo", 0.3264, 0.0006, 0.0753], ["Se", 0.9929, 0.6677, 0.0091], ["Se", 0.9939, 0.6678, 0.1408], ["Mo", 0.1577, 0.1662, 0.0743], ["Se", 0.8267, 0.8346, 0.0091], ["Se", 0.8263, 0.8348, 0.1411], ["Mo", 0.3262, 0.5037, 0.0739], ["Se", 0.9921, 0.167, 0.0084], ["Se", 0.9932, 0.1684, 0.1405], ["Mo", 0.4934, 0.8348, 0.0744], ["Se", 0.1589, 0.5013, 0.008], ["Se", 0.1599, 0.5015, 0.1401], ["Mo", 0.4943, 0.335, 0.0747], ["Se", 0.1598, 0.9999, 0.0092], ["Se", 0.1599, 0.0014, 0.1405], ["Mo", 0.6599, 0.6683, 0.0752], ["Se", 0.3253, 0.3344, 0.0099], ["Se", 0.3254, 0.3355, 0.138], ["Mo", 0.8266, 0.0014, 0.0748], ["Se", 0.4947, 0.669, 0.0084], ["Se", 0.492, 0.6682, 0.1402], ["Mo", 0.6601, 0.1682, 0.0747], ["Se", 0.3266, 0.8351, 0.0089], ["Se", 0.3268, 0.8335, 0.1405], ["Mo", 0.8274, 0.5011, 0.0752], ["Se", 0.4917, 0.167, 0.0093], ["Se", 0.4933, 0.1684, 0.1408], ["Mo", 0.9927, 0.8339, 0.075], ["Se", 0.6623, 0.5029, 0.0099], ["Se", 0.6595, 0.5012, 0.141], ["Mo", 0.9931, 0.3347, 0.0744], ["Se", 0.6606, 0.0023, 0.0087], ["Se", 0.6596, 0.0013, 0.1404], ["O", 0.1589, 0.7188, 0.4846], ["O", 0.0123, 0.8497, 0.6736], ["Al", 0.5622, 0.2558, 0.7647], ["O", 0.986, 0.1955, 0.4436], ["O", 0.4541, 0.057, 0.4267], ["Al", 0.3464, 0.1238, 0.4506], ["O", 0.2518, 0.6063, 0.6129], ["Al", 0.4959, 0.9577, 0.4668], ["O", 0.4394, 0.0814, 0.7697], ["Al", 0.3423, 0.3164, 0.5516], ["O", 0.5999, 0.8645, 0.6801], ["Al", 0.4811, 0.2292, 0.8782], ["Al", 0.852, 0.3533, 0.3374], ["O", 0.9933, 0.4415, 0.5984], ["Al", 0.9405, 0.9416, 0.3014], ["O", 0.5137, 0.3238, 0.8164], ["O", 0.9216, 0.6488, 0.4171], ["Al", 0.15, 0.4482, 0.7465], ["Al", 0.9223, 0.9209, 0.7103], ["O", 0.8822, 0.0121, 0.5276], ["O", 0.9323, 0.6163, 0.7766], ["O", 0.8408, 0.7635, 0.3179], ["O", 0.5762, 0.6213, 0.2591], ["O", 0.9149, 0.634, 0.5978], ["Al", 0.1285, 0.1685, 0.7497], ["O", 0.5988, 0.803, 0.3403], ["Al", 0.9533, 0.3918, 0.5324], ["O", 0.1736, 0.8255, 0.5906], ["Al", 0.2406, 0.8673, 0.5239], ["Al", 0.9953, 0.8198, 0.601], ["O", 0.3175, 0.0852, 0.8702], ["O", 0.6782, 0.9872, 0.5936], ["O", 0.8007, 0.0519, 0.3876], ["Al", 0.2444, 0.3983, 0.8392], ["O", 0.663, 0.787, 0.4964], ["O", 0.5026, 0.4406, 0.3435], ["Al", 0.9599, 0.1549, 0.6721], ["Al", 0.8411, 0.3152, 0.7181], ["Al", 0.8314, 0.8413, 0.5081], ["Al", 0.0424, 0.7611, 0.7317], ["O", 0.2089, 0.533, 0.4172], ["Al", 0.2211, 0.7335, 0.6358], ["O", 0.1106, 0.4336, 0.5059], ["Al", 0.9455, 0.0449, 0.4097], ["O", 0.0274, 0.9791, 0.8939], ["O", 0.0979, 0.9835, 0.2734], ["O", 0.2073, 0.5275, 0.822], ["O", 0.7985, 0.4844, 0.3385], ["Al", 0.3745, 0.6335, 0.7992], ["O", 0.961, 0.7826, 0.5158], ["O", 0.3081, 0.9772, 0.3143], ["Al", 0.6837, 0.7568, 0.2959], ["O", 0.8106, 0.4256, 0.6774], ["O", 0.8524, 0.9626, 0.6562], ["O", 0.4232, 0.5237, 0.8328], ["O", 0.0287, 0.4581, 0.3235], ["O", 0.4735, 0.7979, 0.7814], ["Al", 0.1452, 0.3191, 0.4665], ["O", 0.9793, 0.4063, 0.7631], ["O", 0.3676, 0.6423, 0.5129], ["Al", 0.9096, 0.6673, 0.3469], ["O", 0.3286, 0.5096, 0.3297], ["Al", 0.5497, 0.4833, 0.8446], ["O", 0.4241, 0.2738, 0.4908], ["O", 0.9283, 0.9021, 0.4427], ["Al", 0.1903, 0.0341, 0.3425], ["O", 0.6322, 0.4769, 0.6163], ["O", 0.7039, 0.5938, 0.7239], ["O", 0.8866, 0.4833, 0.5002], ["Al", 0.7554, 0.0571, 0.5341], ["Al", 0.8187, 0.1775, 0.4415], ["Al", 0.0368, 0.1161, 0.558], ["O", 0.7347, 0.3141, 0.7714], ["O", 0.2869, 0.7228, 0.3392], ["O", 0.1797, 0.0911, 0.7964], ["O", 0.7937, 0.7768, 0.5837], ["Al", 0.6505, 0.0331, 0.6583], ["O", 0.5405, 0.9835, 0.3395], ["O", 0.412, 0.9345, 0.5255], ["Al", 0.4599, 0.8127, 0.3611], ["O", 0.3039, 0.0537, 0.6763], ["Al", 0.1983, 0.8102, 0.332], ["O", 0.1398, 0.1592, 0.6801], ["O", 0.9252, 0.8261, 0.7645], ["O", 0.8622, 0.4306, 0.8706], ["Al", 0.3651, 0.9683, 0.7134], ["O", 0.801, 0.1937, 0.3025], ["Al", 0.6318, 0.5973, 0.575], ["Al", 0.4602, 0.0861, 0.355], ["O", 0.3314, 0.3311, 0.2548], ["O", 0.8402, 0.2297, 0.5159], ["Al", 0.281, 0.0166, 0.8025], ["O", 0.1757, 0.229, 0.5195], ["O", 0.6046, 0.1938, 0.8924], ["O", 0.5468, 0.6819, 0.6045], ["O", 0.2136, 0.2752, 0.8841], ["O", 0.5337, 0.0871, 0.6663], ["O", 0.1057, 0.8612, 0.3756], ["O", 0.5382, 0.3095, 0.7017], ["O", 0.0786, 0.6573, 0.6809], ["O", 0.2087, 0.8752, 0.7591], ["Al", 0.6748, 0.4694, 0.68], ["O", 0.4994, 0.5559, 0.4358], ["Al", 0.5518, 0.4539, 0.4779], ["Al", 0.9489, 0.5357, 0.6402], ["O", 0.5952, 0.2402, 0.3356], ["O", 0.3509, 0.826, 0.6819], ["Al", 0.4609, 0.1897, 0.6504], ["Al", 0.1286, 0.4024, 0.6188], ["Al", 0.1943, 0.5369, 0.3496], ["Al", 0.3814, 0.4506, 0.3876], ["Al", 0.8869, 0.4568, 0.8035], ["Al", 0.4462, 0.7605, 0.7133], ["O", 0.3274, 0.1458, 0.3811], ["O", 0.2528, 0.3206, 0.4193], ["Al", 0.0429, 0.8296, 0.4473], ["Al", 0.1706, 0.1132, 0.8683], ["O", 0.6503, 0.4208, 0.4277], ["O", 0.2042, 0.9705, 0.4777], ["O", 0.1896, 0.3272, 0.7753], ["O", 0.4993, 0.3837, 0.9068], ["Al", 0.8676, 0.6089, 0.5314], ["Al", 0.2148, 0.6032, 0.4789], ["O", 0.0741, 0.3561, 0.6855], ["Al", 0.4381, 0.4814, 0.2855], ["O", 0.8047, 0.1675, 0.684], ["Al", 0.6951, 0.8442, 0.6221], ["O", 0.7061, 0.5676, 0.514], ["O", 0.2783, 0.4079, 0.5955], ["O", 0.3206, 0.5863, 0.7289], ["Al", 0.6183, 0.3901, 0.3582], ["O", 0.4605, 0.8041, 0.431], ["O", 0.0091, 0.2152, 0.6035], ["Al", 0.7072, 0.0062, 0.3287], ["O", 0.0435, 0.6837, 0.3028], ["Al", 0.8238, 0.4711, 0.4341], ["Al", 0.2035, 0.0895, 0.6366], ["Al", 0.8003, 0.6602, 0.7803], ["O", 0.8342, 0.3262, 0.4084], ["O", 0.7945, 0.9446, 0.2821], ["O", 0.954, 0.0777, 0.7411], ["Al", 0.5078, 0.6976, 0.4688], ["O", 0.0384, 0.0514, 0.3529], ["Al", 0.3798, 0.583, 0.5781], ["O", 0.7108, 0.6086, 0.8383], ["O", 0.6702, 0.0387, 0.4733], ["O", 0.0813, 0.0028, 0.5874], ["O", 0.4729, 0.4869, 0.5372], ["O", 0.3578, 0.2105, 0.6015], ["H", 0.1295, 0.9682, 0.24], ["H", 0.8691, 0.2049, 0.2769], ["H", 0.0365, 0.5915, 0.301], ["H", 0.3674, 0.2882, 0.2328], ["H", 0.434, 0.3833, 0.9314], ["H", 0.6969, 0.2667, 0.8881], ["H", 0.8807, 0.5042, 0.894], ["H", 0.9602, 0.9175, 0.8704]]}, "structure_after_r2scan": {"lattice_angstrom": [[11.46, 0.0, 0.0], [-5.73, 9.924, 0.0], [0.0, 0.0, 25.143]], "sites_fractional": [["Mo", 0.212, 0.773, 0.0846], ["Se", 0.8782, 0.4385, 0.0189], ["Se", 0.879, 0.4402, 0.1513], ["Mo", 0.3786, 0.1059, 0.0855], ["Se", 0.0451, 0.7725, 0.0181], ["Se", 0.0453, 0.7729, 0.1505], ["Mo", 0.2114, 0.2728, 0.085], ["Se", 0.8778, 0.9393, 0.0186], ["Se", 0.8796, 0.9387, 0.1507], ["Mo", 0.379, 0.6078, 0.0845], ["Se", 0.0446, 0.2723, 0.0188], ["Se", 0.0452, 0.2728, 0.1514], ["Mo", 0.5458, 0.9402, 0.0851], ["Se", 0.2112, 0.6061, 0.0186], ["Se", 0.2122, 0.6068, 0.151], ["Mo", 0.5453, 0.4401, 0.0858], ["Se", 0.2129, 0.1067, 0.0186], ["Se", 0.211, 0.1054, 0.1505], ["Mo", 0.7118, 0.7722, 0.0851], ["Se", 0.3786, 0.4398, 0.0192], ["Se", 0.3775, 0.4415, 0.1505], ["Mo", 0.8785, 0.1059, 0.0852], ["Se", 0.5463, 0.7743, 0.0187], ["Se", 0.5454, 0.7733, 0.1511], ["Mo", 0.7122, 0.2726, 0.0856], ["Se", 0.3793, 0.9404, 0.0188], ["Se", 0.3782, 0.9388, 0.1513], ["Mo", 0.8783, 0.6059, 0.0846], ["Se", 0.5455, 0.2726, 0.0202], ["Se", 0.5451, 0.273, 0.1519], ["Mo", 0.0452, 0.9391, 0.084], ["Se", 0.7109, 0.6053, 0.0187], ["Se", 0.7134, 0.6065, 0.1513], ["Mo", 0.0452, 0.4393, 0.0851], ["Se", 0.7124, 0.1069, 0.019], ["Se", 0.7123, 0.1061, 0.1517], ["O", 0.1523, 0.6909, 0.4784], ["O", 0.0046, 0.8246, 0.6706], ["Al", 0.5529, 0.2319, 0.763], ["O", 0.9709, 0.1641, 0.4392], ["O", 0.4413, 0.0406, 0.4232], ["Al", 0.3283, 0.0991, 0.4479], ["O", 0.2453, 0.5827, 0.6114], ["Al", 0.4849, 0.9443, 0.4644], ["O", 0.4284, 0.0579, 0.7683], ["Al", 0.3307, 0.2898, 0.5491], ["O", 0.5878, 0.8386, 0.677], ["Al", 0.4739, 0.2071, 0.8782], ["Al", 0.8457, 0.3363, 0.3353], ["O", 0.9904, 0.4204, 0.5923], ["Al", 0.9171, 0.9161, 0.2963], ["O", 0.5098, 0.3008, 0.8162], ["O", 0.9045, 0.624, 0.4138], ["Al", 0.139, 0.4234, 0.7453], ["Al", 0.9131, 0.8946, 0.7074], ["O", 0.873, 0.9876, 0.5257], ["O", 0.9235, 0.5902, 0.7747], ["O", 0.8192, 0.7385, 0.3145], ["O", 0.5558, 0.5957, 0.255], ["O", 0.9031, 0.6075, 0.5948], ["Al", 0.1152, 0.1405, 0.7494], ["O", 0.5736, 0.7749, 0.3381], ["Al", 0.9502, 0.3744, 0.5257], ["O", 0.1609, 0.7955, 0.5864], ["Al", 0.2255, 0.8377, 0.519], ["Al", 0.9887, 0.7938, 0.5983], ["O", 0.3109, 0.0639, 0.869], ["O", 0.67, 0.9646, 0.5912], ["O", 0.7786, 0.0258, 0.3851], ["Al", 0.2345, 0.3734, 0.8373], ["O", 0.6532, 0.7745, 0.495], ["O", 0.4898, 0.4307, 0.3441], ["Al", 0.948, 0.1275, 0.6708], ["Al", 0.8344, 0.2907, 0.7159], ["Al", 0.8183, 0.8157, 0.5067], ["Al", 0.0322, 0.735, 0.7293], ["O", 0.2497, 0.5386, 0.4068], ["Al", 0.2121, 0.7088, 0.633], ["O", 0.0993, 0.4113, 0.4913], ["Al", 0.9199, 0.0117, 0.4059], ["O", 0.0355, 0.9512, 0.9006], ["O", 0.0759, 0.9571, 0.2701], ["O", 0.198, 0.503, 0.8199], ["O", 0.7827, 0.459, 0.3366], ["Al", 0.3646, 0.609, 0.7968], ["O", 0.9497, 0.7572, 0.5128], ["O", 0.2875, 0.9559, 0.3102], ["Al", 0.6591, 0.7295, 0.2937], ["O", 0.803, 0.3981, 0.6733], ["O", 0.8418, 0.9355, 0.6537], ["O", 0.4134, 0.4983, 0.8296], ["O", 0.0195, 0.4413, 0.3231], ["O", 0.4627, 0.7731, 0.7783], ["Al", 0.1294, 0.2806, 0.464], ["O", 0.9689, 0.3799, 0.7627], ["O", 0.359, 0.6206, 0.5102], ["Al", 0.8923, 0.6454, 0.3436], ["O", 0.3038, 0.4732, 0.3183], ["Al", 0.5414, 0.4608, 0.8428], ["O", 0.4086, 0.2491, 0.4884], ["O", 0.9081, 0.8724, 0.4396], ["Al", 0.1665, 0.0082, 0.3393], ["O", 0.6227, 0.4495, 0.6134], ["O", 0.6971, 0.5659, 0.7213], ["O", 0.8715, 0.4584, 0.4966], ["Al", 0.7473, 0.0348, 0.5315], ["Al", 0.8071, 0.1555, 0.4389], ["Al", 0.0245, 0.0884, 0.5577], ["O", 0.725, 0.2892, 0.7684], ["O", 0.271, 0.7055, 0.3327], ["O", 0.1658, 0.0636, 0.7969], ["O", 0.7816, 0.7505, 0.5808], ["Al", 0.6403, 0.0082, 0.656], ["O", 0.5217, 0.963, 0.3366], ["O", 0.3977, 0.9171, 0.5223], ["Al", 0.4404, 0.7929, 0.3594], ["O", 0.2942, 0.0279, 0.6742], ["Al", 0.1784, 0.7882, 0.3252], ["O", 0.1299, 0.1335, 0.6796], ["O", 0.9162, 0.7993, 0.7609], ["O", 0.8449, 0.4031, 0.8691], ["Al", 0.354, 0.943, 0.7124], ["O", 0.7831, 0.1742, 0.3015], ["Al", 0.6195, 0.5701, 0.573], ["Al", 0.4375, 0.0641, 0.351], ["O", 0.3559, 0.291, 0.2517], ["O", 0.8404, 0.2086, 0.5131], ["Al", 0.2701, 0.9918, 0.8019], ["O", 0.1614, 0.199, 0.5178], ["O", 0.5909, 0.1679, 0.8988], ["O", 0.5358, 0.6553, 0.6022], ["O", 0.199, 0.2501, 0.8826], ["O", 0.5238, 0.0624, 0.664], ["O", 0.083, 0.833, 0.3705], ["O", 0.5282, 0.2841, 0.6997], ["O", 0.0681, 0.6312, 0.6775], ["O", 0.1986, 0.8511, 0.7577], ["Al", 0.6666, 0.4419, 0.677], ["O", 0.491, 0.5411, 0.4343], ["Al", 0.5356, 0.4316, 0.4743], ["Al", 0.9408, 0.5093, 0.6358], ["O", 0.559, 0.219, 0.328], ["O", 0.3393, 0.8017, 0.68], ["Al", 0.4503, 0.1639, 0.6482], ["Al", 0.118, 0.3765, 0.6176], ["Al", 0.1892, 0.5212, 0.3415], ["Al", 0.3616, 0.448, 0.386], ["Al", 0.8755, 0.4303, 0.8022], ["Al", 0.4339, 0.734, 0.7104], ["O", 0.2998, 0.1163, 0.3795], ["O", 0.245, 0.3055, 0.4173], ["Al", 0.0246, 0.804, 0.4431], ["Al", 0.1631, 0.0887, 0.8696], ["O", 0.6332, 0.3948, 0.425], ["O", 0.1868, 0.941, 0.4732], ["O", 0.1769, 0.3008, 0.7735], ["O", 0.4925, 0.3637, 0.905], ["Al", 0.8531, 0.5834, 0.5286], ["Al", 0.2157, 0.5822, 0.4705], ["O", 0.0602, 0.3326, 0.6839], ["Al", 0.4249, 0.4486, 0.2817], ["O", 0.7941, 0.1409, 0.6825], ["Al", 0.684, 0.8186, 0.6192], ["O", 0.6928, 0.5461, 0.5104], ["O", 0.2638, 0.3816, 0.5914], ["O", 0.3092, 0.5601, 0.7268], ["Al", 0.5986, 0.3693, 0.3554], ["O", 0.4513, 0.7921, 0.4295], ["O", 0.9996, 0.1889, 0.6029], ["Al", 0.6867, 0.9838, 0.3258], ["O", 0.0228, 0.6608, 0.297], ["Al", 0.8065, 0.4464, 0.4308], ["Al", 0.1929, 0.0641, 0.6355], ["Al", 0.7919, 0.635, 0.778], ["O", 0.8202, 0.3026, 0.4055], ["O", 0.7689, 0.9181, 0.2795], ["O", 0.9417, 0.0501, 0.739], ["Al", 0.5005, 0.6841, 0.4661], ["O", 0.0133, 0.0218, 0.3492], ["Al", 0.3692, 0.5573, 0.5749], ["O", 0.7015, 0.5877, 0.8356], ["O", 0.6583, 0.0246, 0.4724], ["O", 0.0724, 0.977, 0.5858], ["O", 0.4602, 0.4614, 0.5355], ["O", 0.3466, 0.1864, 0.6002], ["H", 0.1149, 0.9558, 0.2363], ["H", 0.8186, 0.1815, 0.266], ["H", 0.0186, 0.5712, 0.295], ["H", 0.3997, 0.2407, 0.2617], ["H", 0.4553, 0.3796, 0.9369], ["H", 0.6843, 0.2373, 0.8937], ["H", 0.8746, 0.477, 0.8934], ["H", 0.9463, 0.9012, 0.8862]]}, "definitions": "The barrier for holes is the channel's valence edge less the insulator's, and that for electrons is the insulator's conduction edge less the channel's. By our own rule, the glass's valence edge passes over one filled level for every 20 anions, which in oxides usually puts it 0.2 to 0.7 eV under the highest, and with nitrogen can put it further. Its conduction edge passes over up to as many empty levels that are spread over fewer than ten atoms.", "run_times": ["r²SCAN and HSE06 on the channel in our DFT code, 2 runs (3 to 12 atoms): 10 to 58 s each on 16 vCPUs (AMD EPYC).", "melt, quench and vibrations of the glass with PET-MAD, 6 runs (125 atoms): 1,840 to 2,189 s each on 4 vCPUs (Intel Xeon).", "r²SCAN relaxation of the glass in our DFT code, 6 runs (125 atoms): 111 to 282 s each on 16 vCPUs (AMD EPYC, Intel Xeon).", "levels of the glass in our DFT code, once with HSE06 and twice with dielectric-dependent PBE0, 6 runs (125 atoms): 141 to 354 s each on 16 vCPUs (AMD EPYC, Intel Xeon).", "melt and quench of the film with PET-MAD, 16 runs (157 atoms): 1,715 to 5,771 s each on 4 vCPUs (AMD EPYC).", "relaxation of the sheet on the film with PET-MAD and D3, 16 runs (193 atoms): 701 to 1,358 s each on 4 vCPUs (AMD EPYC).", "r²SCAN+rVV10 relaxation of the stack in our DFT code, 16 runs (193 atoms): 76 to 397 s each on 16 vCPUs (AMD EPYC, Intel Xeon)."]}